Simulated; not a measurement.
{"formula": "V4Cr3Pt", "space_group": "P4/mmm", "property": "relaxed structure and formation energy", "method": {"name": "r²SCAN", "program": "dft", "known_error": "On magnetic metals in our tests, it missed measured formation enthalpies by 0.08 eV per atom and volumes by 2% on average. Its competing phases and elements may have used any of our builds. Put on one zero, their energies agreed within 0.13 meV per atom in nine of ten, but about one magnetic run in fifty ended in another state."}, "notes": ["A learned potential took the relaxation's first steps, and DFT finished it. No distortion of lower symmetry was looked for, except any that an order of spins or orbitals brings, so the crystal may be unstable against one.", "The values with spin–orbit coupling rest on a further run, with no atom moved and the spins started along c. All the others leave it out.", "The hull is built from a list of measured and predicted phases of these elements, in the same method. Most of those were relaxed by a learned potential and then loosely by DFT, which in a few left the potential's cell as it was.", "In our tests the cohesive energies of 22 transition metals missed by 0.4 eV per atom on average, and a compound carries its elements' errors in proportion.", "The states at the Fermi level are averaged over about 0.1 eV.", "A label such as Cr1 counts that element's sites, in the structure's order.", "The formation energy is relative to bcc V, antiferromagnetic bcc Cr and fcc Pt.", "Our list of phases has no other structure of this formula, so none was compared.", "r²SCAN puts the magnetic metals Cr, Fe and Co too low in energy beside many of their compounds, so one that has been made can seem unstable, most of all where that element is among its competing phases. In our tests, the formation energies of CoSb, Co₂P, Zr₂Co, HfCo₂, FeGe, FeSi and Cr₃Si lay about 0.1 to 0.2 eV per atom above measured ones, but those of Pt's alloys with Cr or Fe (CrPt₃, FePt, FePt₃ and Fe₃Pt) lay about as far below.", "r²SCAN can give a metal moments that are too large, or that the real one lacks, and can choose the wrong order."], "values": {"formation_energy_eV_per_atom": -0.186, "energy_above_hull_meV_per_atom": 85, "cohesive_energy_eV_per_atom": 4.54, "band_gap_eV": 0.0, "states_at_fermi_level_per_eV_per_atom": 0.64, "unenhanced_sommerfeld_coefficient_mJ_per_K2_per_mol_of_atoms": 1.5, "density_g_per_cm3": 8.7, "volume_Å3_per_atom": 13.23, "magnetic_order": "ferrimagnetic", "kind_of_order_is_decided_in_this_method": true, "net_moment_μB_per_formula_unit": 0.19, "formation_energy_with_spin_orbit_eV_per_atom": -0.189, "band_gap_with_spin_orbit_eV": 0.0, "states_at_fermi_level_with_spin_orbit_per_eV_per_atom": 0.64, "dimensions_of_bonding": 3, "is_polar": false, "nearest_neighbours_Å": {"V–Cr": 2.54, "V–Pt": 2.62}, "neighbours": {"V": "6 Cr (4 at 2.54 and 2 at 2.62 Å), 2 Pt at 2.62 Å and 6 V (1 at 2.86, 4 at 2.98 and 1 at 3.12 Å)", "Cr1": "8 V at 2.54 Å and 6 Cr (4 at 2.98 and 2 at 2.99 Å)", "Cr2": "8 V at 2.62 Å, 4 Pt at 2.98 Å and 2 Cr at 2.99 Å", "Cr3": "8 V at 2.54 Å, 4 Cr at 2.98 Å and 2 Pt at 2.99 Å", "Pt": "8 V at 2.62 Å and 6 Cr (4 at 2.98 and 2 at 2.99 Å)"}, "lowest_mixture_of_other_formulas": [{"formula": "V13Pt3", "space_group": "Fm-3", "share_of_atoms": 0.5, "formation_energy_eV_per_atom": -0.419, "structure_is_from": "our own calculations"}, {"formula": "Cr", "share_of_atoms": 0.375}, {"formula": "V3Pt", "space_group": "Pm-3n", "share_of_atoms": 0.125, "formation_energy_eV_per_atom": -0.492, "structure_is_from": "the Materials Project"}], "energy_above_that_mixture_meV_per_atom": 85}, "structure": {"cell": {"a": 4.21, "c": 5.973}, "sites": [["V", "4i", 0, 0.5, 0.239], ["Cr", "1a", 0, 0, 0], ["Cr", "1b", 0, 0, 0.5], ["Cr", "1c", 0.5, 0.5, 0], ["Pt", "1d", 0.5, 0.5, 0.5]], "relaxed_in": "r²SCAN", "before_relaxation": {"source": "a calculated one from the Alexandria database", "space_group": "P4/mmm", "cell": {"a": 4.165, "c": 5.956}, "sites": [["V", "4i", 0, 0.5, 0.2354], ["Cr", "1a", 0, 0, 0], ["Cr", "1b", 0, 0, 0.5], ["Cr", "1c", 0.5, 0.5, 0], ["Pt", "1d", 0.5, 0.5, 0.5]]}}, "run_times": {"relaxation_and_ground_state": ["The learned potential PET-OMat, first guess at the structure, which DFT may not use (8 atoms): 10 s on 4 vCPUs (AMD EPYC).", "r²SCAN single point, 2 runs (8 atoms, spin-polarised): 27 s (96 k-points) and 45 s (392 k-points, light settings) on 4 vCPUs (AMD EPYC).", "r²SCAN relaxation (8 atoms, 392 k-points, spin-polarised, 6 steps): 12 s on 16 vCPUs (AMD EPYC).", "r²SCAN single point, 34 runs (8 atoms): from 8 s to 53 s (both of those: 400 k-points, spin-polarised, light settings) on 4 vCPUs (AMD EPYC), summing to 14 min.", "r²SCAN single point, 6 runs (16 atoms, 200 k-points, spin-polarised, light settings): 21 to 47 s each on 16 vCPUs (AMD EPYC), summing to 3.2 min.", "r²SCAN single point with band energies (8 atoms, 810 k-points, bands at 207 k-points, spin-polarised): 14 s on 16 vCPUs (AMD EPYC).", "r²SCAN single point with density of states (8 atoms, 245 k-points, 1,960-point k-mesh for the density of states, spin-polarised): 10 s on 16 vCPUs (AMD EPYC).", "r²SCAN+SOC single point with density of states (8 atoms, 245 k-points, 1,960-point k-mesh for the density of states): 28 s on 16 vCPUs (AMD EPYC).", "Together these used 2.2 vCPU-hours."]}}